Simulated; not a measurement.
{"formula": "HgZn3S4", "space_group": "P-43m", "property": "quasiparticle band gap", "method": {"name": "G₀W₀ from r²SCAN, without phonons or spin–orbit coupling, but for the values that name the coupling", "program": "dft", "known_error": "In our tests on 16 semiconductors with heavy atoms, none an oxide, G₀W₀ from r²SCAN missed the measured band gap by 0.2 eV on average without spin–orbit coupling, and by 0.13 with it."}, "notes": ["For the gap with spin–orbit coupling, each band edge is moved as the coupling moves it in r²SCAN.", "The DFT code gives the quasiparticle levels, and our own scripts extrapolate them in plane waves and k-points and interpolate them onto a denser mesh of k-points."], "values": {"band_gap_eV": 2.59, "gap_type": "direct", "valence_top_at": "Γ", "conduction_bottom_at": "Γ", "least_direct_gap_eV": 2.59, "numerical_error_eV": 0.07, "quasiparticle_weight_at_valence_top": 0.77, "quasiparticle_weight_at_conduction_bottom": 0.8, "gap_between_the_same_states_in_r²SCAN_eV": 1.73, "gap_between_the_same_states_with_bare_exchange_eV": 8.5, "band_gap_with_spin_orbit_eV": 2.58, "least_direct_gap_with_spin_orbit_eV": 2.58}, "structure": {"cell": {"a": 5.52}, "sites": [["Hg", "1a", 0, 0, 0], ["Zn", "3c", 0, 0.5, 0.5], ["S", "4e", 0.2644, 0.2644, 0.2644]], "relaxed_in": "r²SCAN", "starting_structure": "a calculated one from the Alexandria database"}, "ground_state": {"method": "r²SCAN", "program": "dft", "energy_above_hull_meV_per_atom": 25, "band_gap_eV": 1.73, "band_gap_with_spin_orbit_eV": 1.72, "magnetic_order": "none"}, "notes_on_the_results": {"notes": ["On 54 k-points, with the screening and the empty bands cut off at 100 eV, G₀W₀'s gap is an unconverged 2.51 eV. Extrapolating the mesh, from 27 and 54 points, changes that by +0.04 eV. Extrapolating the basis, by runs with harder PAW files and cutoffs of up to 260 eV on a coarser mesh, and by a remainder that is fitted to higher cutoffs in small cells, changes it by +0.05 eV. The numerical error is about ±0.07 eV, mostly from the basis.", "Spin–orbit coupling changes r²SCAN's gap by under 0.02 eV."]}, "run_times": {"this_property": ["G₀W₀@r²SCAN quasiparticle energies with their ground state, 6 runs (8 atoms): from 8 s (4 k-points, 422 bands, 100 eV screening cutoff) to 57 s (4 k-points, 1,654 bands, 260 eV screening cutoff) on 4 vCPUs (Intel Xeon), summing to 2.8 min.", "r²SCAN single point with band energies (8 atoms, 54 k-points, bands at 6 k-points): 5 s on 4 vCPUs (Intel Xeon).", "r²SCAN+SOC single point with band energies (8 atoms, 54 k-points, with a search for the band edges over many further k-points): 7 s on 16 vCPUs (Intel Xeon).", "Together these used 13 vCPU-minutes."]}}